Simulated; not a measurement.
{"formula": "CoGeTe3", "space_group": "R-3", "property": "dielectric response", "method": {"name": "r²SCAN perturbation theory for the field, and r²SCAN+rVV10 finite displacements for the vibrations, at 0 K", "program": "dft", "known_error": "In our tests against measurements, in r²SCAN, electronic permittivities over 5, in transition metals' compounds, were typically 16% too high (12 crystals), and static ones under 20 in those compounds were 13% off (10, mostly measured at room temperature)."}, "notes": ["The indices and the reflectance, at normal incidence, hold well below the gap and above the vibrations, and the polarisability is by Clausius and Mossotti's relation. A single permittivity is a mean over directions, and the single index and the reflectance follow from the mean electronic permittivity. The principal indices are listed lowest first, and the birefringence is their spread.", "Tensors have x along a and y in the plane of a and b, and a Born tensor is that of the atom at its site's listed position, with a row for each direction of the field.", "The listed frequencies are harmonic, at Γ and transverse, with each degenerate set given once. Stability away from Γ wasn't calculated.", "The remaining notes are on the crystal's structure and ground state.", "With spin–orbit coupling a gap in r²SCAN+rVV10 is usually too narrow, so it needn't be nearer the real one than the gap without."], "caution": "Some of these results are doubtful; see the notes after them.", "values": {"static_permittivity": 18.4, "electronic_permittivity": 17.6, "ionic_permittivity": 0.79, "refractive_index": 4.2, "principal_refractive_indices": [3.275, 4.594, 4.594], "birefringence": 1.319, "reflectance_below_the_gap": 0.379, "electronic_polarisability_Å3_per_formula_unit": 26.0, "static_permittivity_tensor": [[22.2, 0, 0], [0, 22.2, 0], [0, 0, 10.8]], "electronic_permittivity_tensor": [[21.1, 0, 0], [0, 21.1, 0], [0, 0, 10.7]], "born_charges_e": [{"site": "Co", "mean": -1.34, "tensor": [[-1.63, 0.03, 0], [-0.03, -1.63, 0], [0, 0, -0.77]]}, {"site": "Ge", "mean": 0.59, "tensor": [[0.86, 0.06, 0], [-0.06, 0.86, 0], [0, 0, 0.05]]}, {"site": "Te", "mean": 0.25, "tensor": [[-0.1, -0.52, 0.3], [-0.45, 0.61, -0.16], [0.05, -0.05, 0.24]]}], "infrared_active_frequencies_cm-1": [52, 104, 111, 135, 139, 225, 238, 245], "permittivity_that_each_adds": [0.01, 0.17, 0.38, 0.0, 0.0, 0.19, 0.03, 0.02], "other_optical_frequencies_cm-1": [90, 99, 108, 125, 131, 140, 227, 232, 239, 276], "highest_polar_longitudinal_frequency_cm-1": 245}, "structure": {"cell": {"a": 6.674, "c": 19.97}, "sites": [["Co", "6c", 0, 0, 0.1656], ["Ge", "6c", 0, 0, 0.44], ["Te", "18f", 0.0031, 0.3887, 0.4221]], "relaxed_in": "r²SCAN+rVV10", "starting_structure": "a calculated one from the Alexandria database"}, "ground_state": {"method": "r²SCAN+rVV10", "program": "dft", "energy_above_hull_meV_per_atom": 39, "magnetic_order": "none"}, "notes_on_the_results": {"notes": ["The least direct gap is only 0.78 eV in r²SCAN+rVV10, whose gaps are usually too narrow, so the electronic permittivity and the figures that grow with it may be too large. In our tests r²SCAN's ε∞ was 7% above measurement in GaAs, but 29% in Cu₂O, whose band edge has d states.", "Of the 0.79 that the ions add to the mean permittivity, 0.38 comes from the vibration at 111 cm⁻¹ (kinetic energy 84% Te and 14% Ge), 0.19 from that at 225 cm⁻¹ (70% Co, 17% Ge and 13% Te) and 0.17 from that at 104 cm⁻¹ (96% Te). The polar vibrations' mean frequency, weighted by what each adds and taken over inverse squares, is 124 cm⁻¹. That leaves out those under 104 cm⁻¹, which together add only 0.01.", "The lowest optical vibration's kinetic energy is 67% Ge and 30% Te, and the highest one's 98% Ge.", "Spin–orbit coupling more than halves the gap in r²SCAN+rVV10, so these values, which leave it out, may be far off.", "With so narrow a gap the electronic permittivity can be far off.", "The structure's symmetry forbids piezoelectricity.", "The remaining notes are on the crystal's structure and ground state.", "In r²SCAN+rVV10, a gap as narrow as this crystal's is often half the real one, or less."]}, "run_times": {"this_property": ["r²SCAN+rVV10 finite-difference Γ-point phonons with their ground state (10 atoms, 196 k-points): 2.4 min on 16 vCPUs (Intel Xeon).", "r²SCAN DFPT permittivity and Born charges with their ground state (10 atoms, 196 k-points, further k-points of its own for the field's response): 1.8 min on 16 vCPUs (Intel Xeon).", "Together these used 68 vCPU-minutes."]}}